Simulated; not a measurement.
{"formula": "Fe(CO3)(SO4)", "space_group": "P-1", "property": "electric field gradients and quadrupole couplings", "method": {"name": "r²SCAN+U+rVV10 (U = 2.5 eV on Fe)", "program": "dft", "known_error": "In our tests on 74 crystals, none a known magnet or with a U, 83 quadrupole couplings lay typically 10% from the measured ones, but small ones can be far off, and in four salts with nearly degenerate d orbitals Fe's Mössbauer splittings were mostly 1.6 to 3 times too large."}, "notes": ["The gradients are for atoms at rest. Vzz is the tensor's principal value of largest size. A coupling is the size of eQVzz/h, for the isotope's tabulated quadrupole moment Q (Stone, IAEA, INDC(NDS)-0833, 2021). A site's number counts its element's sites in the structure's order.", "The gradients are those of the magnetic state, whose order, uneven filling of the orbitals or slight distortion can give a site a gradient or an asymmetry that the structure's symmetry forbids. Where it makes a site's atoms differ, the largest is given. An NQR line leaves out the hyperfine field of that order, which would split it.", "The remaining notes are on the crystal's structure and ground state.", "In our tests on oxides, the gap in r²SCAN with a U missed measured ones by 0.5 eV on average, and was about as often too wide as too narrow.", "r²SCAN+U+rVV10 can choose the wrong magnetic order, or give one to a crystal that really has none."], "caution": "Some of these results are doubtful; see the notes after them.", "structure": {"cell": {"a": 5.021, "b": 6.259, "c": 7.939, "alpha": 93, "beta": 96.78, "gamma": 93.16}, "sites": [["Fe", "2i", 0.1883, 0.2415, 0.3185], ["C", "2i", 0.2627, 0.2536, 0.0297], ["S", "2i", 0.2625, 0.7559, 0.4241], ["O", "2i", 0.0266, 0.2281, 0.0753], ["O", "2i", 0.1283, 0.5561, 0.3429], ["O", "2i", 0.1392, 0.8225, 0.5776], ["O", "2i", 0.2391, 0.9232, 0.3014], ["O", "2i", 0.306, 0.2492, 0.8784], ["O", "2i", 0.4494, 0.275, 0.5239], ["O", "2i", 0.4555, 0.2826, 0.1519]], "relaxed_in": "r²SCAN+U+rVV10 (U = 2.5 eV on Fe)", "starting_structure": "a calculated one from the Materials Project"}, "values": {"sites": {"Fe": {"Vzz_1e21_V_per_m2": -2.26, "asymmetry": 0.2}, "C": {"Vzz_1e21_V_per_m2": 2.76, "asymmetry": 0.19}, "S": {"Vzz_1e21_V_per_m2": -1.6, "asymmetry": 0.38, "isotope": "33S", "quadrupole_coupling_size_MHz": 2.68, "highest_NQR_line_MHz": 1.37}, "O1": {"Vzz_1e21_V_per_m2": 9.13, "asymmetry": 0.78, "Vzz_axis": "at 29° to its shortest bond (to C)", "isotope": "17O", "quadrupole_coupling_size_MHz": 5.65, "highest_NQR_line_MHz": 1.55}, "O2": {"Vzz_1e21_V_per_m2": 14.2, "asymmetry": 0.12, "Vzz_axis": "towards a neighbouring S", "isotope": "17O", "quadrupole_coupling_size_MHz": 8.82, "highest_NQR_line_MHz": 2.64}, "O3": {"Vzz_1e21_V_per_m2": 14.3, "asymmetry": 0.2, "Vzz_axis": "towards a neighbouring S", "isotope": "17O", "quadrupole_coupling_size_MHz": 8.87, "highest_NQR_line_MHz": 2.64}, "O4": {"Vzz_1e21_V_per_m2": 14.1, "asymmetry": 0.17, "Vzz_axis": "towards a neighbouring S", "isotope": "17O", "quadrupole_coupling_size_MHz": 8.71, "highest_NQR_line_MHz": 2.6}, "O5": {"Vzz_1e21_V_per_m2": -9.74, "asymmetry": 0.34, "Vzz_axis": "at 89° to its shortest bond (to C)", "isotope": "17O", "quadrupole_coupling_size_MHz": 6.03, "highest_NQR_line_MHz": 1.77}, "O6": {"Vzz_1e21_V_per_m2": 14.4, "asymmetry": 0.2, "Vzz_axis": "towards a neighbouring S", "isotope": "17O", "quadrupole_coupling_size_MHz": 8.93, "highest_NQR_line_MHz": 2.66}, "O7": {"Vzz_1e21_V_per_m2": 9.26, "asymmetry": 0.87, "Vzz_axis": "at 33° to its shortest bond (to C)", "isotope": "17O", "quadrupole_coupling_size_MHz": 5.73, "highest_NQR_line_MHz": 1.55}}}, "ground_state": {"method": "r²SCAN+U+rVV10", "program": "dft", "energy_above_hull_meV_per_atom": 127, "magnetic_order": "antiferromagnetic"}, "notes_on_the_results": {"notes": ["By Löwdin's projections, O2's p orbital along the axis of Vzz holds 1.46 electrons, and the two across it 1.79 each on average; O3's p orbital along the axis of Vzz holds 1.46 electrons, and the two across it 1.79 each on average; O6's p orbital along the axis of Vzz holds 1.47 electrons, and the two across it 1.79 each on average. These counts move charge from anions to cations, so they compare only between sites with like neighbours, and to about 0.03 electron. In our tests such counts followed large changes of a gradient, but not always those of about 10%.", "Where the asymmetry is near 1, Vzz's sign and axis say little.", "The remaining notes are on the crystal's structure and ground state.", "The crystal's relaxation began in space group P2_1/m with 20 atoms in the primitive cell, and didn't keep that symmetry."]}, "run_times": {"this_property": ["r²SCAN+U+rVV10 single point with electric field gradients (40 atoms, 84 k-points, spin-polarised): 66 s on 16 vCPUs (AMD EPYC).", "r²SCAN+U+rVV10 single point (40 atoms, 84 k-points, spin-polarised): 57 s on 16 vCPUs (AMD EPYC).", "Together these used 33 vCPU-minutes."]}}